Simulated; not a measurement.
{"formula": "SrCeO2I", "space_group": "Cmcm", "property": "magnetic ground state among collinear orders", "method": {"name": "r²SCAN+U (U = 1 eV on Ce)", "program": "dft", "known_error": "On oxides and halides of Ce and uranium we have tested it on only two measured magnets, which are too few to give its error."}, "notes": ["The moments are spins alone, and a site's is that within a sphere whose radius is about 0.4 of its atom's shortest bond.", "The values with spin–orbit coupling rest on a further run, with no atom moved and the spins started along c. All the others leave it out. A small change in Ce's spin doesn't show that the coupling matters little.", "In our tests on UO₂, CeO₂ and CeF₃, the gap in r²SCAN+U was about 1 to 3 eV too narrow (against the measured gaps in Chen and Kaltsoyannis, J. Phys. Chem. C 126, 11426, 2022; Lukens et al., Chemical Science, 2023; and Itoh et al., Journal of Luminescence, 2009)."], "caution": "Some of these results are doubtful; see the notes after them.", "values": {"magnetic_order": "ferromagnetic", "kind_of_order_is_decided_in_this_method": false, "net_moment_μB_per_formula_unit": 1.0, "magnetisation_T": 0.096, "site_moments_μB": {"Ce": 0.92}, "with_spin_orbit": {"sizes_of_spin_moments_μB": {"Ce": 0.91}, "net_spin_moment_μB_per_formula_unit": 0.99}, "without_it_on_the_same_k_points": {"sizes_of_spin_moments_μB": {"Ce": 0.92}, "net_spin_moment_μB_per_formula_unit": 1.0}, "list_of_orders": [{"order": "spins opposed in none of the Ce–Ce pairs at 3.60 Å, all at 5.99 Å, half at 6.40 Å and half at 7.45 Å", "energy_meV_per_magnetic_atom": -0.5}, {"order": "spins opposed in none of the Ce–Ce pairs at 3.60 Å, none at 5.99 Å, all at 6.40 Å and all at 7.45 Å", "energy_meV_per_magnetic_atom": -0.5}, {"order": "parallel spins", "energy_meV_per_magnetic_atom": 0}, {"order": "spins opposed in half of the Ce–Ce pairs at 3.60 Å, all at 5.99 Å, half at 6.40 Å and half at 7.45 Å", "energy_meV_per_magnetic_atom": 0.3}, {"order": "spins opposed in all of the Ce–Ce pairs at 3.60 Å, none at 5.99 Å, none at 6.40 Å and all at 7.45 Å", "energy_meV_per_magnetic_atom": 0.8}]}, "structure": {"cell": {"a": 5.989, "b": 13.648, "c": 5.955}, "sites": [["Sr", "4c", 0, 0.0826, 0.25], ["Ce", "4c", 0, 0.4262, 0.25], ["O", "8e", 0.2643, 0, 0], ["I", "4c", 0, 0.7521, 0.25]], "relaxed_in": "r²SCAN+U (U = 1 eV on Ce)", "starting_structure": "a calculated one, made by putting other elements into a structure from the Materials Project or the Crystallography Open Database and relaxing it with the learned potential PET-OMat"}, "ground_state": {"method": "r²SCAN+U", "program": "dft", "energy_above_hull_meV_per_atom": 0}, "notes_on_the_results": {"notes": ["By their coarse meshes of k-points, the list's energies can be several meV off.", "The magnetic order is undecided, since the lowest states are too close to rank with confidence. One of them has opposed spins and no net moment, and the values are for another.", "This is the lowest state found from ten collinear starts. The list's distances and energies, per Ce, are from rougher runs with fewer k-points, on the structure relaxed from parallel spins. With the full k-points, and relaxed only where that promised a gain, the best other state lies within 0.1 meV per Ce of it. In the rougher runs, an opposed order at +0.9 meV per Ce has a gap in r²SCAN+U that is 0.08 eV wider than parallel spins'. The list leaves out further states, from +0.3 up.", "The electrons with a U may settle in several states, and this is the lowest that a search found in this cell. The moment on Ce is the spin alone, without the orbital moment, which opposes the spin and is usually larger. A run that starts from free atoms' orbitals, with high parallel spins, ends instead in another insulating state. That lies 10 meV per atom above the lowest state that a search of the orbitals finds, with both on a starting guess that a learned potential had relaxed and DFT hadn't."]}}